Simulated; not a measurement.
{"molecule": "TeMeBr", "what": "The cross section and rate for the ionisation of bromo(methyl)tellurium by electrons, with its polarisability, in the gas", "formula": "CH3BrTe", "ligands": {"Me": "methyl"}, "about": "Each species is calculated as one molecule in vacuum, in its lowest form found. Molecules are chosen to fill series, and some have never been made.", "series": ["The ions of MMeBr, in the gas", "The ions of TeBrX, in the gas", "The ions of TeMeX, in the gas", "The ions of TeMe₂₋ₙBrₙ, in the gas"], "method": {"structure": "The lowest form found of the neutral, a singlet, from starts that the learned potential OrbMol-v2 proposed. It was relaxed in ωB97X-D3(BJ), in PySCF.", "cross_section": "The binary-encounter-Bethe (BEB) model of Kim and Rudd (Phys. Rev. A 50, 3954), a formula with no fitted constant, on the binding and kinetic energies of Hartree–Fock orbitals from PySCF 2.15.1. Those are in def2-TZVP. The level with the largest share (93%) of the orbital that ωB97X-D3(BJ)'s ion lacks is moved to ωB97M-V's vertical ionisation energy, as is any that lies above that, and the others keep Hartree–Fock's energies, which are often too deep. The rates depend strongly on those levels, so they're rougher than the peak. It's the total over all the ions that a collision gives, but leaves out excitation followed by autoionisation. Orbitals of like energies are listed together. Atoms beyond Ne have that basis uncontracted, and SBKJC core potentials, after Huo and Kim (Chem. Phys. Lett. 319, 576). Ionisation from those cores is left out.", "on_G₀W₀'s_levels": "The same sum, on ωB97X-D3(BJ)'s orbitals in that basis, with their binding energies from PySCF's G₀W₀ (density-fitted, by analytic continuation), and with no level moved. Each estimates a band of the photoelectron spectrum, without spin–orbit coupling, though beyond about 20 eV a real band often breaks up into satellites. Levels that DFT puts deeper than 40 eV only keep DFT's energies, and are marked so. A level's make-up is Löwdin's, in the free atoms' orbitals.", "dipole_and_polarisability": "ωB97M-V without its VV10 term, in PySCF, with all electrons in x2c-TZVPPall and diffuse functions. The polarisability is the electronic part alone, from the dipole in small static fields."}, "checks_against_measurements": ["On 13 measured peak cross sections of main-group molecules (etchants, CO2 and halides of Si, Ga, Ge and Sn), BEB on Hartree–Fock's levels is off by a mean of 1.54 Å² (20.6%), and it misses the limits that were set beforehand (20% in values, 50% in their differences, and 85% of those with the right sign). Its mean signed error is -9.8%, and its largest is 3.71 Å². Its differences between related molecules are 38% off, and 10 of the 11 that are clearly not zero have the right sign. On those 13, BEB on G₀W₀'s levels is off by 22.7%, and misses the limits too. On 7 more (alcohols, oxides of nitrogen and C2H2), which are too few to judge, the two are off by 12.5% and 20.6%, or 16.1% and 19.5% with a rough value for SiMe4.", "The rates, and the cross sections away from the peak, aren't checked.", "On 240 measured photoelectron bands up to 20 eV, of 50 small closed-shell molecules with no metal (matched in order), G₀W₀ is off by a mean of 0.24 eV (1.6%) and at most 1.0 eV, which passes the limit of 3% that was set beforehand. On 58 measured first bands of closed shells, many with heavy atoms, G₀W₀ is off by a mean of 0.15 eV (1.3%) and at most 0.5 eV, which passes the limit of 3% that was set beforehand. Radicals' aren't checked.", "On 16 measured polarisabilities (of hydrides, halides, three metallocenes and OsO4), ωB97M-V is off by a mean of 0.31 Å³ (3.6%), which passes the limit of 6% that was set beforehand, as do its trends. It had no case like this one, so this counts as unchecked."], "vertical_ionisation_energy_eV": {"ωB97M-V": 8.26, "PBE0-D3(BJ)": 8.16, "r²SCAN-D4": 8.08, "B2GP-PLYP-D3(BJ)": 8.19, "CCSD(T)": 8.26}, "Hartree–Fock_orbitals_[binding_eV,kinetic_eV,electrons]": [[8.3, 14.2, 2, "moved to the ionisation energy"], [10.7, 19.9, 2], [12.0, 16.6, 4], [13.0, 19.2, 2], [16.2, 25.3, 4], [20.9, 15.0, 2], [26.5, 29.1, 2], [28.2, 13.4, 2], [306.4, 435.9, 2]], "BEB_cross_section_Å²": {"10 eV": 0.572, "12 eV": 1.38, "15 eV": 3.37, "20 eV": 6.31, "30 eV": 9.86, "50 eV": 12.1, "70 eV": 12.1, "100 eV": 11.2, "200 eV": 8.31, "500 eV": 4.62, "1000 eV": 2.74}, "its_peak": {"eV": 59, "Å²": 12.2}, "BEB_rate_coefficient_for_Maxwellian_electrons_m³_per_s": {"kT = 2 eV": {"value": 7.6e-16, "with_the_methods'_highest_and_lowest_ionisation_energies": [7.6e-16, 8.4e-16]}, "kT = 3 eV": {"value": 4.7e-15, "with_the_methods'_highest_and_lowest_ionisation_energies": [4.7e-15, 5e-15]}, "kT = 5 eV": {"value": 2.5e-14, "with_the_methods'_highest_and_lowest_ionisation_energies": [2.5e-14, 2.6e-14]}, "kT = 10 eV": {"value": 1.1e-13, "with_the_methods'_highest_and_lowest_ionisation_energies": [1.1e-13, 1.1e-13]}}, "on_G₀W₀'s_levels": {"G₀W₀_levels_[binding_eV,kinetic_eV,electrons,make-up]": [[8.1, 14.7, 2, "80% Te 5p"], [10.4, 20.4, 2, "67% Br 4p"], [11.2, 16.5, 2, "83% Br 4p"], [11.7, 17.4, 2, "48% Br 4p, 32% Te 5p"], [12.5, 19.7, 2, "40% Br 4p, 27% Te 5p"], [15.1, 25.3, 4, "58% C 2p, 34% H 1s"], [18.9, 16.9, 2, "57% Te 5s"], [23.2, 28.8, 2, "44% C 2s, 29% H 1s"], [24.3, 12.9, 2, "74% Br 4s"], [280.3, 435.5, 2, "99% C 1s", "DFT's"]], "BEB_cross_section_Å²": {"10 eV": 0.627, "12 eV": 1.65, "15 eV": 3.83, "20 eV": 7.08, "30 eV": 11.0, "50 eV": 13.3, "70 eV": 13.2, "100 eV": 12.2, "200 eV": 8.94, "500 eV": 4.95, "1000 eV": 2.93}, "its_peak": {"eV": 58, "Å²": 13.4}, "BEB_rate_coefficient_for_Maxwellian_electrons_m³_per_s": {"kT = 2 eV": 8.8e-16, "kT = 3 eV": 5.4e-15, "kT = 5 eV": 2.8e-14, "kT = 10 eV": 1.2e-13}, "agreement": "Its first level, at 8.14 eV, is 2% below ωB97M-V's vertical ionisation energy. Its peak is 9% above that on Hartree–Fock's levels, and its rate at kT = 3 eV is 14% above theirs."}, "in_ωB97M-V": {"dipole_moment_D": 2.24, "mean_polarisability_Å³": 11.4}, "atoms_in_ωB97X-D3(BJ)_Å": "Te 0.000 0.000 0.000; C -0.182 0.634 -2.014; H -1.152 1.128 -2.102; H -0.145 -0.231 -2.672; H 0.614 1.337 -2.247; Br 2.238 -1.003 -0.310", "run_times": ["ωB97X-D3(BJ) relaxations of a neutral species, with its vibrations, and its single points in four functionals and with spin–orbit coupling, and its ions at that structure, its Hartree–Fock orbitals and its dipole in small fields, in PySCF (6 atoms): 391 s on 4 vCPUs (AMD EPYC).", "ωB97X-D3(BJ) single points of a neutral and its cation, with the neutral's Hartree–Fock orbitals and G0W0 levels, in PySCF (6 atoms): 38 s on 4 vCPUs (Intel Xeon)."]}